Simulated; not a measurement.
{"formula": "CaCoO(AsO4)", "space_group": "P2_12_12_1", "property": "effective masses", "method": {"name": "r²SCAN+U without spin–orbit coupling or phonons, as the bare bands' conductivity masses, averaged over each edge's carriers at 300 K", "program": "The DFT code and BoltzTraP2 26.3.1"}, "notes": ["A carrier's mass is the harmonic mean over directions.", "The distance to the next band is the least at one k-point, among the states within 0.1 eV of the edge.", "The moments are held in their order, which a real crystal may have lost at 300 K. Another order, even of nearly the same energy, can halve or double a heavy mass.", "Values are capped at 50 mₑ. A heavier mass is only rough, and the interpolation's noise can make it far too light.", "These masses can depend strongly on the U, and with the same U two codes differed by a quarter in one of our tests. Real carriers in such a crystal may hop as small polarons, which are left out.", "Coordinates of k are in the reciprocal axes of the conventional cell.", "The remaining notes are on the crystal's structure and ground state.", "In our tests on oxides, the gap in r²SCAN with a U missed measured ones by 0.5 eV on average, and was about as often too wide as too narrow.", "r²SCAN+U can choose the wrong magnetic order, or give one to a crystal that really has none."], "caution": "Some of these results are doubtful; see the notes after them.", "structure": {"cell": {"a": 5.807, "b": 7.59, "c": 8.901}, "sites": [["Ca", "4a", 0.0246, 0.1479, 0.1643], ["Co", "4a", 0.2453, 0.2609, 0.5053], ["As", "4a", 0.0181, 0.6093, 0.6905], ["O", "4a", 0.0065, 0.137, 0.427], ["O", "4a", 0.0105, 0.9324, 0.9267], ["O", "4a", 0.0897, 0.7751, 0.5748], ["O", "4a", 0.2376, 0.1357, 0.7202], ["O", "4a", 0.2526, 0.4126, 0.307]], "relaxed_in": "r²SCAN+U (U = 2.3 eV on Co)", "starting_structure": "a calculated one from the Alexandria database"}, "values": {"electron_mass_mₑ": 13, "electron_masses_by_direction_mₑ": {"along a": 4.7, "along c": "over 50", "along b": "over 50"}, "electron_density_of_states_mass_mₑ": 13, "effective_density_of_conduction_states_at_300_K_per_cm3": 1.1e+21, "conduction_bottom_at": "zone-boundary point k = (0.5, 0, 0)", "distance_to_the_next_conduction_band_of_its_spin_eV": 0.0, "hole_mass_mₑ": 3.8, "hole_masses_by_direction_mₑ": {"along a": 1.9, "along c": 5.5, "along b": 11}, "hole_density_of_states_mass_mₑ": 3.6, "effective_density_of_valence_states_at_300_K_per_cm3": 1.7e+20, "valence_top_at": "zone-boundary point k = (0.5, 0, 0)", "distance_to_the_next_valence_band_of_its_spin_eV": 0.0}, "ground_state": {"method": "r²SCAN+U", "program": "dft", "energy_above_hull_meV_per_atom": 47, "magnetic_order": "antiferromagnetic", "kind_of_order_is_decided_in_this_method": false}, "notes_on_the_results": {"notes": ["Electrons, whose edge lies at the zone-boundary point k = (0.5, 0, 0): 4.70 mₑ along a, 120 along c and 160 along b, with a harmonic mean of 13.2. Their density-of-states mass, with all bands and valleys, is 12.7 mₑ. At the edge's own wavevector, the next band of its spin lies 0.03 eV higher. Among the states within 0.1 eV of the edge, that vertical distance falls to zero.", "The gap of these bands, 1.66 eV, is well under HSE06's, 3.13, but HSE06 can overstate the gaps of such compounds, so either may be the nearer.", "The remaining notes are on the crystal's structure and ground state.", "In r²SCAN+U, a start with all its Co switched from high to low spin relaxes to about 374 meV per switched Co above the ground state.", "In r²SCAN+U, a second search of the magnetic orders, which began from 1.8 μB on at least one Co, ends 6.6 meV per atom above the ground state. The balance between spin states depends strongly on the U, so the real crystal may be in another.", "A state with lower spins lies too close for these few starts to rule it out, so the kind of order isn't decided.", "Its competing phases had fewer starts in their searches, so one with Co may have a lower state too, which would raise the energy above the hull."], "on_the_method": {"known_error": "We have no test on magnets or on bands as narrow as its electrons' and holes', whose masses depend strongly on the functional and the U, and whose real carriers often hop as small polarons."}}, "run_times": {"this_property": ["r²SCAN+U single point with band energies, 5 runs (32 atoms, 120 k-points, spin-polarised): from 1.8 min (bands at 41 k-points) to 11 min (bands at 320 k-points) on 16 vCPUs (Intel Xeon), summing to 27 min.", "BoltzTraP2, band interpolation and Boltzmann transport (32 atoms, 12 bands, 311 irreducible k-points): 7 s on 4 vCPUs (Intel Xeon).", "Together these used 7.3 vCPU-hours."]}}